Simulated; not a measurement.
{"formula": "K4BiF", "space_group": "Cmcm", "property": "band gap", "method": {"name": "HSE06, without phonons or spin–orbit coupling, but for the values that name the coupling", "program": "dft", "known_error": "In our tests on 56 compounds of Tl, Pb or Bi, HSE06 without spin–orbit coupling missed the measured gap by 0.5 eV on average, and was usually too wide."}, "notes": ["The change that spin–orbit coupling makes to the gap is from HSE06 made self-consistent with it.", "The gap with the coupling is the one to compare with measurement.", "In our tests on 16 gaps under 4 eV, HSE06 with the coupling was 0.2 eV narrower than measured on average, and it can be 1 eV narrower in an ionic crystal.", "Coordinates of k are in the reciprocal axes of the conventional cell.", "The remaining notes are on the crystal's structure and ground state.", "The ground state's two gaps alone don't show whether spin–orbit coupling has inverted the bands."], "caution": "Some of these results are doubtful; see the notes after them.", "structure": {"cell": {"a": 5.78, "b": 18.428, "c": 7.475}, "sites": [["K", "4a", 0, 0, 0], ["K", "4c", 0, 0.4239, 0.25], ["K", "8f", 0, 0.1893, 0.5017], ["Bi", "4c", 0, 0.6259, 0.25], ["F", "4c", 0, 0.9058, 0.25]], "relaxed_in": "r²SCAN+rVV10", "starting_structure": "a calculated one from the Alexandria database"}, "values": {"band_gap_eV": 0.74, "gap_type": "indirect", "valence_top_at": "zone-boundary point k = (0, 1, 0)", "conduction_bottom_at": "Γ", "least_direct_gap_eV": 0.82, "least_direct_gap_at": "Γ", "band_gap_with_spin_orbit_eV": 0.44, "gap_type_with_spin_orbit": "direct, or nearly so", "least_direct_gap_with_spin_orbit_eV": 0.44}, "ground_state": {"method": "r²SCAN+rVV10", "program": "dft", "energy_above_hull_meV_per_atom": 11, "band_gap_eV": 0.6, "band_gap_with_spin_orbit_eV": 0.38, "magnetic_order": "none"}, "notes_on_the_results": {"notes": ["In so narrow a gap the coupling may have inverted the bands, which this calculation doesn't check."]}, "run_times": {"this_property": ["HSE06 single point with band energies (12 atoms, 48 k-points, bands at 1 k-point): 19 s on 32 vCPUs (Intel Xeon).", "HSE06 single point with band energies, 2 runs (12 atoms): 18 s (15 k-points, bands at 6 k-points) and 19 s (36 k-points, bands at 4 k-points) on 16 vCPUs (Intel Xeon).", "HSE06+SOC single point (12 atoms, 36 k-points): 1.9 min on 16 vCPUs (Intel Xeon).", "Together these used 51 vCPU-minutes."]}}